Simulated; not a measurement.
{"formula": "Ag3AuSe2", "space_group": "I4_132", "property": "point defect", "of": {"defect": "Au on Ag's site"}, "method": {"name": "r²SCAN supercell at one k-point, searched from several starting structures in PBEsol, corrected for its size, and set against HSE06's band edges", "program": "VASP 6.6.1, with our DFT code for the band edges and the permittivity, and pydefect 0.10.1 for the correction"}, "notes": ["Charges from +2 to −2 were calculated, in a supercell of 48 atoms whose images lie 10.0 Å apart. There, at one mean-value k-point, away from Γ, VASP relaxed 15 defect structures with PBEsol, and then, with r²SCAN, the best at each charge that the defect held. A relaxation stops, often at its first step in the second functional, once it is predicted to gain under 4 meV more in the first or 8 meV in the second, and that gain is counted. One that runs out of steps may have up to 50 meV left. The size correction (after Kumagai and Oba) uses a static permittivity of 21, from our DFT code's perturbation theory with r²SCAN. That functional gives this crystal a direct gap of only 0.43 eV, so the permittivity is a rough one, from a coarse k-mesh that avoids the points of high symmetry.", "Where Au has a partly filled d or f shell, its levels are less sure, since r²SCAN misplaces such a shell.", "An electron that might trap itself beside it wasn't sought. Only the nearest neighbours are listed, so longer bonds may be left out.", "The remaining notes are on the crystal's structure and ground state.", "r²SCAN puts Cu's and Ag's filled d levels too high, so such a compound's gap is typically 0.6 to 1.1 eV too narrow, and can close."], "caution": "The crystal's structure or ground state is in some doubt; see the notes after the results.", "values": {"host_band_gap_eV": 0.89, "stable_charges": [0], "transition_levels": [], "formation_energy_with_fermi_level_at_valence_band_top_eV": {"0": 0.51}, "formation_energy_with_fermi_level_in_mid_gap_eV": 0.51, "growth_for_these_energies": {"favours_the_defect": "most", "chemical_potentials_from_elements_at_0_K_eV": {"Au": -0.04, "Ag": -0.13}, "in_equilibrium_with": ["solid AgAu₃ from the Materials Project", "solid AuSe from the Materials Project"]}, "opposite_growth": {"chemical_potentials_from_elements_at_0_K_eV": {"Au": -0.13, "Ag": -0.04}, "in_equilibrium_with": ["solid Ag₂Se from the Materials Project"], "adds_to_formation_energy_eV": 0.19}}, "structure": {"cell": {"a": 10.036}, "sites": [["Ag", "24f", 0.3708, 0, 0.25], ["Au", "8a", 0.125, 0.125, 0.125], ["Se", "16e", 0.2675, 0.2675, 0.2675]], "relaxed_in": "r²SCAN", "starting_structure": "a measured one from the Crystallography Open Database"}, "ground_state": {"method": "r²SCAN", "program": "our DFT code", "energy_above_hull_meV_per_atom": 0, "magnetic_order": "none"}, "notes_on_the_results": {"notes": ["Aligned by the mean electrostatic potential, HSE06's valence-band top lies 0.37 eV below r²SCAN's, and its conduction-band bottom 0.12 eV above r²SCAN's, whose gap is 0.40 eV with the supercell's settings. These values leave out spin–orbit coupling, which widens the ground state's gap by 0.02 eV. Unless it is said below, a deep level stays put while those edges move, so its depth changes by that edge's shift.", "The defect is neutral at every Fermi level, with no level in the gap.", "At a charge of 0, it has 4 Se at 2.67 to 3.04 Å, 4 Ag at 3.01 to 3.15 Å and 2 Au at 3.04 to 3.07 Å, where Ag had 4 Se at 2.76 to 2.88 Å, 4 Ag at 3.04 to 3.11 Å and 2 Au at 3.04 Å.", "The remaining notes are on the crystal's structure and ground state.", "The ground state's band edges weren't searched for again with spin–orbit coupling, so its gap with that may be too wide."], "on_the_method": {"known_error": "This sort of defect wasn't checked systematically, but donors' levels deeper than 0.1 eV were 0.4 eV from measured ones on average, and anion vacancies' 0.6 eV; formation energies were 0.5 eV off for Schottky and Frenkel pairs, nearly all in halides, and a like calculation of neutral oxygen vacancies was 0.8 eV off."}}, "run_times": {"this_property": ["Our DFT code, HSE06 single point, 2 runs (24 atoms, 3×3×3 k-mesh): 1.7 min each on 16 vCPUs (AMD EPYC).", "Our DFT code, r²SCAN single point with band energies (24 atoms, 32 k-points, bands at 4 k-points): 22 s on 4 vCPUs (AMD EPYC).", "Our DFT code, r²SCAN DFPT permittivity and Born charges with their ground state (24 atoms, 3×3×3 k-mesh): 12 min on 16 vCPUs (AMD EPYC).", "Our DFT code, r²SCAN DFPT Γ-point phonons with their ground state (24 atoms, 3×3×3 k-mesh): 35 min on 16 vCPUs (AMD EPYC).", "pydefect, finite-size charge corrections, 12 runs: 2 to 4 s each on 4 vCPUs, summing to 29 s.", "Its runs, timed or not, include those on the perfect crystal, and any on an element, but not those behind its hull of competing phases."]}}